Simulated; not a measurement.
{"formula": "SrRh2Ge2", "space_group": "I4/mmm", "property": "surface energy and work function", "of": {"face": "(1 0 1)", "termination": "half a plane of Sr, with Rh at 0.98 Å beneath it as cut"}, "method": {"name": "r²SCAN on a slab", "program": "dft", "known_error": "In our r²SCAN tests, work functions were 0.2 eV too low on average and up to 0.7 (37 faces of 16 crystals), and five elements' mean surface energies within 21% of measurement; compounds' are untested."}, "notes": ["The surface stress is rough: in our test on one face of a metal, it went from 0.8 to 1.9 N/m with the mesh and the thickness.", "The cut leaves half of one plane on each side, and a face that ends in a whole plane can have very different values.", "The cut breaks 16.4 Sr–Ge (3.30 Å), 16.4 Sr–Rh (3.43 Å), 8.2 Rh–Ge (2.45 Å) and 8.2 Rh–Rh (2.96 Å) bonds per nm², for the two new faces together.", "The slab is bare and stoichiometric. A learned potential (PET-OMat) chose its cut and starting positions, from which r²SCAN relaxed it. A reconstruction may have been missed, and no other thickness was tried."], "values": {"surface_energy_J_per_m2": 1.4, "work_function_eV": 2.74, "tensile_surface_stress_averaged_over_directions_N_per_m": 0.9, "outer_atoms_move_out_from_slab_middle_A": {"Sr": -0.12}}, "structure": {"cell": {"a": 4.19, "c": 10.864}, "sites": [["Sr", "2a", 0, 0, 0], ["Rh", "4d", 0, 0.5, 0.25], ["Ge", "4e", 0, 0, 0.3664]], "relaxed_in": "r²SCAN", "starting_structure": "a calculated one from the Materials Project", "slab": {"atoms": 40, "thickness_A": 15.6, "surface_cell": {"a": 6.19, "b": 8.38, "gamma": 70.2}}}, "ground_state": {"method": "r²SCAN", "program": "dft", "energy_above_hull_meV_per_atom": 0, "magnetic_order": "none"}, "notes_on_the_results": {"notes": ["Another cut of this face gives 1.41 J/m²."]}, "run_times": {"this_property": ["The learned potential PET-OMat, first guess at the structure, which DFT may not use (5 atoms): 10 s on 4 vCPUs (AMD EPYC).", "The learned potential PET-OMat, screening and relaxations of candidate slabs, 3 runs (at most 112 atoms): from 32 s (1 face) to 1.8 min (12 faces) on 16 vCPUs (AMD EPYC), summing to 3.0 min.", "r²SCAN relaxation in a fixed cell, 4 runs (cell with vacuum): from 28 s (20 atoms, 81 k-points, 6 steps) to 73 s (30 atoms, 45 k-points, 5 steps) on 16 vCPUs (AMD EPYC), summing to 3.5 min.", "r²SCAN single point, 6 runs: from 24 s (10 atoms, 1,200 k-points) to 72 s (40 atoms, 63 k-points, cell with vacuum) on 16 vCPUs (AMD EPYC), summing to 4.7 min.", "r²SCAN single point, 2 runs (5 atoms): 48 s (2,873 k-points) and 69 s (2,184 k-points) on 4 vCPUs (AMD EPYC).", "Together these used 3.1 vCPU-hours.", "These runs were for 4 cuts of its faces together."]}}